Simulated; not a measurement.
{"formula": "Bi2HgNpO8", "space_group": "Cmmm", "property": "Mössbauer parameters", "of": {"nucleus": "237Np"}, "method": {"name": "r²SCAN", "program": "dft", "known_error": "In our tests its isomer shifts missed 6 measured ones by 6 mm/s on average, of a range of 92."}, "notes": ["The parameters are for atoms at rest. They are calculated with harder PAW data than usual. Velocities are for the γ ray of 59.54 keV. The coupling is eQVzz, for the ground level's tabulated quadrupole moment Q of +3886 mb (Stone, IAEA, INDC(NDS)-0833, 2021).", "The isomer shift is against NpAl₂, from the density at the nucleus by a straight line that is fitted to the measured shifts of 6 sites. So few sites, of which only one is in a metal, make the known error itself unsure. The one of Np(VI) was missed by 16 mm/s when it was left out of the fit. We haven't compared this nucleus's calculated couplings with measured ones.", "Spin–orbit coupling is left out, which can move the gradients at and beside Bi, Hg and Np. In our tests it moved some heavy elements' by next to nothing, and Bi's in Bi₂Se₃ by over half."], "values": {"sites": {"Np": {"isomer_shift_mm_per_s": -80, "quadrupole_coupling_mm_per_s": null}}}, "structure": {"cell": {"a": 6.906, "b": 7.209, "c": 7.365}, "sites": [["Bi", "4k", 0, 0, 0.2483], ["Hg", "2b", 0.5, 0, 0], ["Np", "2c", 0.5, 0, 0.5], ["O", "4g", 0.1993, 0, 0], ["O", "4h", 0.1979, 0, 0.5], ["O", "8n", 0, 0.3132, 0.3027]], "relaxed_in": "r²SCAN", "starting_structure": "a calculated one from the Alexandria database"}, "ground_state": {"method": "r²SCAN", "program": "dft", "energy_above_hull_meV_per_atom": 114, "magnetic_order": "none"}, "notes_on_the_results": {"notes": ["At Np the calculation gives a quadrupole coupling eQVzz of −81.02 mm/s, from Vzz = −41.4 along a (towards a neighbouring O) and η = 0.81, with Vzz in 10²¹ V/m².", "No quadrupole coupling is given as a value, since the f shell may be partly filled, and this calculation can't be relied on for which of its orbitals are filled."]}, "run_times": {"this_property": ["r²SCAN single point with electric field gradients, 2 runs (12 atoms, 800 eV cutoff): 33 s (500 k-points) and 57 s (972 k-points) on 16 vCPUs (Intel Xeon)."]}}